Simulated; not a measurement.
{"formula": "Sr2BN2F", "space_group": "Pnma", "property": "Bader charges", "method": {"name": "r²SCAN, with Bader's analysis of the density", "program": "our DFT code", "known_error": "In our tests on over 100 crystals, our DFT code's and VASP's mean charges of an element differed by 0.01 e in the median, and by about 0.3 e at most, in perchlorates, where our DFT code's match a calculation with all the electrons."}, "notes": ["A Bader charge is not an oxidation state: in a salt it's usually smaller, and in an alloy it also counts how the atoms share the space.", "Our own script averages the atoms' charges, and gives any maximum of the density on a bond between two like atoms of a non-metal or metalloid to those atoms.", "The remaining notes are on the crystal's structure and ground state.", "The gap in r²SCAN is typically 20 to 30% too narrow, by our tests."], "structure": {"cell": {"a": 9.866, "b": 3.907, "c": 10.196}, "sites": [["Sr", "4c", 0.0262, 0.25, 0.1617], ["Sr", "4c", 0.1767, 0.25, 0.52], ["B", "4c", 0.2288, 0.25, 0.8276], ["N", "4c", 0.1471, 0.25, 0.9337], ["N", "4c", 0.3172, 0.25, 0.7293], ["F", "4c", 0.4537, 0.25, 0.1005]], "relaxed_in": "r²SCAN", "starting_structure": "a measured one from the Crystallography Open Database"}, "values": {"mean_charges_e": {"Sr": 1.6, "B": 2.07, "N": -2.2, "F": -0.87}, "mean_basin_volumes_Å3": {"Sr": 17.5, "B": 3.7, "N": 21.9, "F": 15.8}}, "ground_state": {"method": "r²SCAN", "program": "our DFT code", "energy_above_hull_meV_per_atom": 0, "magnetic_order": "none"}, "run_times": {"this_property": ["Our DFT code, r²SCAN single point with Bader charges (24 atoms, 96 k-points): 23 s on 4 vCPUs (AMD EPYC)."]}}